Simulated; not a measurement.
{"reaction": "AsH2(OEt) → AsH + EtOH", "what": "Reductive elimination of H–OEt from ethoxyarsine, in the gas", "ligands": {"OEt": "ethoxo"}, "about": "Each species is calculated as one uncharged molecule in vacuum, in its lowest form found, whatever its form in a real solid, liquid or vapour. Molecules are chosen to fill series, and some have never been made.", "series": ["Reductive elimination of H–OEt from MH2(OEt), in the gas", "Reductive elimination of H–X from AsH2X, in the gas"], "method": {"program": "The DFT code, in Gaussian basis sets, with all electrons and scalar relativity (X2C).", "structures": "Shapes, conformers and spins were searched with the learned potential OrbMol-v2. The lowest few of each spin were then relaxed in PBE0-D3(BJ), which also gave the harmonic vibrations. That used x2c-TZVPPall on C and H, and the energies' basis on other atoms.", "energies": "Single points on those structures, each with a search for lower electronic states, in x2c-TZVPPall (quadruple zeta from K on) with added diffuse functions, and with no counterpoise correction. Open shells are unrestricted, and so is a singlet where that lowers it. Each species has the spin that is lowest in ωB97M-V, which is the main method. ωB97M(2) is a double hybrid.", "CCSD(T)": "On restricted Hartree–Fock orbitals, in x2c-TZVPPall, plus MP2's change on going to x2c-QZVPPall with added diffuse functions. Hf to Hg instead have cc-pwCVTZ-PP and cc-pwCVQZ-PP, with core potentials. The valence is correlated, with any shells just under it, and the rest is frozen. It isn't extrapolated to a complete basis.", "thermal_terms": "An ideal gas at 1 bar, of rigid rotors with PBE0-D3(BJ)'s unscaled harmonic vibrations. The entropy of modes under about 100 cm⁻¹ is damped by Grimme's formula. Only one conformer counts, so entropies and free energies of floppy molecules are rough. All the methods share these terms, and the spin–orbit shift.", "charges_and_bond_orders": "Intrinsic charges and spin populations come from the DFT code's own form of intrinsic atomic orbitals, and bond orders are Wiberg–Mayer indices in similar orbitals.", "spin_orbit_coupling": "Only degenerate radicals' first-order lowering is counted, from their PBE0 orbitals, or for a free atom from the DFT code's built-in PBE atom."}, "check_against_measurements": "This reaction counts as unchecked, as the check had too few cases like it. On 16 measured enthalpies of reductive elimination (of H2, CH4, SiH4 or a halogen, mostly from groups 13 and 14), ωB97M-V is off by a mean of 11 kJ/mol (3.7%), and passes the marks that were set beforehand.", "check_of_the_search": "Of 139 random reactions that were searched again, with 2.5 times the effort and other random starts, 0 of 263 species and 2 of 32 saddles came out over 4 kJ/mol lower. The largest fall in a barrier was 41 kJ/mol (13%). The reaction enthalpies moved by a mean of 0.1 kJ/mol (0.04%). That leaves out 1 whose repeat hadn't ended.", "products_less_reactants": {"enthalpy_at_298_K_kJ_per_mol": {"ωB97M-V": 133.7, "PBE0-D3(BJ)": 134.6, "r²SCAN-D4": 137.4, "ωB97M(2)": 142.8, "CCSD(T)": 131.0}, "agreement": "The 5 values agree on its sign. They span 12 kJ/mol, or 9% of ωB97M-V's.", "its_parts_kJ_per_mol": {"ωB97M-V electronic energy": 132.1, "spin–orbit shift": -0.7, "PBE0-D3(BJ) zero-point energy": -2.3, "heating to 298 K": 4.7}, "PBE0-D3(BJ)_entropy_at_298_K_J_per_mol_K": 153, "ωB97M-V_Gibbs_energy_at_1_bar_kJ_per_mol": {"298 K": 88, "500 K": 57, "700 K": 26}, "D3(BJ)_dispersion's_part_of_PBE0's_value_kJ_per_mol": 7.0}, "barrier": {"path": "One step, in the reactant's spin, in which a hydrogen moves from the centre to the ligand, which leaves. No other mechanism was searched, and one may be faster. No saddle in the product's spin was searched, nor the crossing to it, so the real rate may be higher or lower by powers of ten.", "search": "It's the lowest found in 24 tries with the learned potential OrbMol-v2, refined in PBE0-D3(BJ). It was followed downhill to both sides in PBE0-D3(BJ) too.", "check_against_measurements": "This reaction counts as unchecked, as the check had too few cases like it. A check on 9 measured activation energies (of β-hydride elimination from alkyls of B, Al and Ga, and of the decay of SiH4, Si2H6 and GeH4) missed its marks, as only 5 gave a saddle in PBE0. With ωB97M-V added for such saddles, 9 of the same cases give one, and ωB97M-V is off by a mean of 10 kJ/mol (6.3%), and most on Si2H6, whose saddle lies under its products. Its changes between like molecules are 83% off, and too few are clear for a verdict.", "notes": ["The saddle is a singlet, and leads to products of that spin or to their complex. Reaching the triplet product needs a change of spin, and a saddle in that spin may lie lower."], "from_the_separate_reactants_to_the_saddle_without_tunnelling": {"enthalpy_at_298_K_kJ_per_mol": {"ωB97M-V": 211.7, "PBE0-D3(BJ)": 205.5, "r²SCAN-D4": 200.0, "ωB97M(2)": 212.5, "CCSD(T)": 208.5}, "agreement": "The 5 values agree on its sign. They span 13 kJ/mol, or 6% of ωB97M-V's.", "its_parts_kJ_per_mol": {"ωB97M-V electronic energy": 218.7, "spin–orbit shift": 0.0, "PBE0-D3(BJ) zero-point energy": -7.0, "heating to 298 K": 0.0}, "PBE0-D3(BJ)_entropy_at_298_K_J_per_mol_K": 7, "ωB97M-V_Gibbs_energy_at_1_bar_kJ_per_mol": {"298 K": 210, "500 K": 208, "700 K": 207}, "D3(BJ)_dispersion's_part_of_PBE0's_value_kJ_per_mol": 0.0}, "saddle_in_PBE0-D3(BJ)": {"imaginary_wavenumber_cm⁻¹": 1506, "breaking": [{"bond": "As–H", "length_Å": 1.663, "order": 0.59}, {"bond": "As–O", "length_Å": 2.01, "order": 0.75}], "forming": [{"bond": "O–H", "length_Å": 1.268, "order": 0.34}], "moving_hydrogen's_intrinsic_charge_e": 0.25, "centre's_intrinsic_charge_e": 0.07, "atoms_Å": "As 0.000 0.000 0.000; H 0.167 -1.530 0.630; H 0.180 -0.604 -1.392; C -2.411 -3.520 0.152; C -1.708 -2.326 -0.445; O -1.099 -1.574 0.596; H -1.701 -4.171 0.664; H -2.898 -4.097 -0.637; H -3.171 -3.204 0.867; H -2.408 -1.666 -0.971; H -0.946 -2.641 -1.167"}}, "rates": {"method": "Transition-state theory for this one path, with no tunnelling or recrossing. It's capped where the step or its reverse would outrun the collisions of hard spheres 5 Å across. No saddle in the product's spin was searched, nor the crossing to it, so the real rate may be higher or lower by powers of ten. It's the forward rate alone, in the high-pressure limit, so a small molecule at a reactor's pressure can be far slower, and a surface far faster. The rates aren't checked against measurements, and an error of 10 kJ/mol changes one 8-fold at 300 °C. The methods share their entropies, whose error can be tenfold too, and isn't in the spread.", "200 °C": {"log10_of_the_rate_per_s": {"ωB97M-V": -10.0, "PBE0-D3(BJ)": -9.3, "r²SCAN-D4": -8.7, "ωB97M(2)": -10.1, "CCSD(T)": -9.7}, "spread_across_methods_in_powers_of_ten": 1.4, "in_ωB97M-V": {"set_by": "the saddle", "ΔH_kJ_per_mol": 211, "log10_of_the_prefactor_of_exp(−ΔH/RT)_per_s": 13.3}}, "300 °C": {"log10_of_the_rate_per_s": {"ωB97M-V": -5.9, "PBE0-D3(BJ)": -5.3, "r²SCAN-D4": -4.8, "ωB97M(2)": -5.9, "CCSD(T)": -5.6}, "spread_across_methods_in_powers_of_ten": 1.1, "in_ωB97M-V": {"set_by": "the saddle", "ΔH_kJ_per_mol": 211, "log10_of_the_prefactor_of_exp(−ΔH/RT)_per_s": 13.4}}, "400 °C": {"log10_of_the_rate_per_s": {"ωB97M-V": -2.9, "PBE0-D3(BJ)": -2.5, "r²SCAN-D4": -2.0, "ωB97M(2)": -3.0, "CCSD(T)": -2.7}, "spread_across_methods_in_powers_of_ten": 1.0, "in_ωB97M-V": {"set_by": "the saddle", "ΔH_kJ_per_mol": 210, "log10_of_the_prefactor_of_exp(−ΔH/RT)_per_s": 13.4}}}, "species": [{"species": "AsH2(OEt)", "name": "ethoxyarsine", "formula": "C2H7AsO", "spin": "singlet", "starts_relaxed": {"by the learned potential": 32, "by DFT, until clearly higher": 2}, "in_PBE0-D3(BJ)": {"bonds_to_the_centre": [{"ligand": "H", "count": 2, "distances_Å": {"As–H": 1.535}, "bond_order": 0.95, "relaxed_force_constant_N_per_m": 260, "ligand's_intrinsic_charge_e": -0.06}, {"ligand": "OEt", "count": 1, "distances_Å": {"As–O": 1.783}, "bond_order": 0.84, "relaxed_force_constant_N_per_m": 357, "ligand's_intrinsic_charge_e": -0.39}], "angles_degrees": {"H–As–H": [90], "H–As–O": [97, 98]}, "centre's_charge_e": {"intrinsic": 0.51, "Bader": 1.18}, "dipole_moment_D": 1.27, "highest_filled_level_eV": -7.83, "orbital_gap_eV": 7.28, "zero_point_energy_kJ_per_mol": 225.6, "entropy_at_298_K_J_per_mol_K": 326, "strongest_harmonic_infrared_bands_[cm⁻¹,km/mol]": [[668, 64], [1101, 88], [1139, 84], [2116, 277], [3136, 41]], "atoms_Å": "As 0.000 0.000 0.000; H 1.014 -0.868 -0.759; H -0.619 0.443 -1.333; C -2.521 -3.188 -0.096; C -1.530 -2.192 -0.645; O -1.171 -1.289 0.383; H -2.084 -3.745 0.734; H -2.813 -3.897 -0.873; H -3.416 -2.681 0.264; H -1.965 -1.639 -1.489; H -0.634 -2.704 -1.020"}}, {"species": "AsH", "name": "arsenic monohydride", "formula": "HAs", "spin": "triplet", "⟨S²⟩_in_ωB97M-V": 2.004, "spins_tried": ["singlet", "triplet"], "starts_relaxed": {"by the learned potential": 18, "by DFT, until clearly higher": 2}, "in_PBE0-D3(BJ)": {"bonds_to_the_centre": [{"ligand": "H", "count": 1, "distances_Å": {"As–H": 1.528}, "bond_order": 1.0, "relaxed_force_constant_N_per_m": 274, "ligand's_intrinsic_charge_e": -0.01}], "centre's_charge_e": {"intrinsic": 0.01, "Bader": 0.28}, "centre's_intrinsic_spin_population": 2.05, "dipole_moment_D": 0.14, "highest_filled_level_eV": -6.99, "orbital_gap_eV": 4.14, "zero_point_energy_kJ_per_mol": 12.9, "entropy_at_298_K_J_per_mol_K": 208, "strongest_harmonic_infrared_bands_[cm⁻¹,km/mol]": [[2162, 119]], "atoms_Å": "As 0.000 0.000 0.000; H -1.428 -0.419 0.349"}}, {"species": "EtOH", "name": "ethanol", "formula": "C2H6O", "smiles": "CCO", "spin": "singlet"}], "run_times": ["search over shapes, conformers and spins, with the learned potential OrbMol-v2, 3 runs (2 to 11 atoms): 13 to 55 s each on 4 vCPUs (AMD EPYC).", "PBE0-D3(BJ) relaxations and vibrations, in the DFT code, 3 runs (2 to 11 atoms): 11 to 106 s each on 4 vCPUs (AMD EPYC).", "single points in four functionals, with PBE0's charges and bond orders, in the DFT code, 4 runs (2 to 11 atoms): 10 to 102 s each on 4 vCPUs (AMD EPYC).", "CCSD(T) in a triple-zeta basis, and MP2 in a quadruple-zeta one, in the DFT code, 2 runs (11 atoms): 26 to 29 s each on 16 vCPUs (AMD EPYC).", "CCSD(T) in a triple-zeta basis, and MP2 in a quadruple-zeta one, in the DFT code (2 atoms): 4 s on 4 vCPUs (AMD EPYC).", "CCSD(T) in a triple-zeta basis, and MP2 in a quadruple-zeta one, in the DFT code (9 atoms): 7 s on 8 vCPUs (AMD EPYC).", "search for the saddle point, with the learned potential OrbMol-v2 (11 atoms): 124 s on 4 vCPUs (AMD EPYC).", "PBE0-D3(BJ) saddle search and vibrations, in the DFT code (11 atoms): 128 s on 4 vCPUs (AMD EPYC)."]}